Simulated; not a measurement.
{"formula": "MgCdMnF6", "space_group": "P-31c", "property": "relaxed structure and formation energy", "method": {"name": "r²SCAN+U (U = 1.7 eV on Mn)", "program": "dft", "known_error": "On oxides and halides with a U in our tests, it missed measured formation enthalpies by 0.03 eV per atom and volumes by 1% on average. Its competing phases and elements may have used any of our builds. Put on one zero, their energies agreed within 0.13 meV per atom in nine of ten, but about one magnetic run in fifty ended in another state."}, "notes": ["A learned potential took the relaxation's first steps, and DFT finished it. No distortion of lower symmetry was looked for, except any that an order of spins or orbitals brings, so the crystal may be unstable against one.", "The hull is built from a list of measured and predicted phases of these elements, in the same method. Most of those were relaxed by a learned potential and then loosely by DFT, which in a few left the potential's cell as it was.", "The energies of the metals with a U, and of O₂, F₂ and Cl₂, each have a shift that is fitted to measured formation enthalpies.", "In our tests on fluorides of Cr and Co, the method favoured the metal's higher valence by about 0.2 eV per metal atom, which bears on the energy above the hull.", "Through its 6 F, Mg shares edges with 3 Cd, and corners with 6 Mn. Through its 6 F, Cd shares edges with 3 Mg, and corners with 6 Mn. Through its 6 F, Mn shares corners with 6 Mg and 6 Cd.", "The formation energy is relative to hcp Mg, hcp Cd, Mn's fitted energy and F₂'s fitted energy.", "Our list of phases has no other structure of this formula, so none was compared.", "In our tests on five chlorides and bromides, the gap in r²SCAN with a U was up to 1.5 eV too narrow. We have tested no fluoride, whose gap may be several eV too narrow.", "r²SCAN+U can choose the wrong magnetic order, or give one to a crystal that really has none."], "caution": "Some of these results are doubtful; see the notes after them.", "values": {"formation_energy_eV_per_atom": -3.051, "energy_above_hull_meV_per_atom": 53, "band_gap_eV": 3.21, "gap_is_direct": true, "least_direct_gap_eV": 3.21, "density_g_per_cm3": 4.46, "volume_Å3_per_atom": 12.65, "magnetic_order": "antiferromagnetic", "kind_of_order_is_decided_in_this_method": false, "net_moment_μB_per_formula_unit": 0.0, "dimensions_of_bonding": 3, "is_polar": false, "nearest_neighbours_Å": {"Mg–F": 1.99, "Mn–F": 2.15, "Cd–F": 2.23}, "neighbours": {"Mg": "6 F at 1.99 Å [MgF₆ octahedron, angles 84 to 93°]", "Cd": "6 F at 2.23 Å [CdF₆ octahedron, angles 79 to 98°]", "Mn": "6 F at 2.15 Å [MnF₆ octahedron, angles 86 to 94°]", "F": "1 Mg at 1.99 Å, 1 Mn at 2.15 Å and 1 Cd at 2.23 Å"}, "shortest_distances_of_other_pairs_Å": {"Mg–Cd": 3.13, "Mg–Mn": 3.85, "Cd–Mn": 3.85}, "lowest_mixture_of_other_formulas": [{"formula": "CdF2", "space_group": "Fm-3m", "share_of_atoms": 0.333, "formation_energy_eV_per_atom": -2.509, "structure_is_from": "the Materials Project"}, {"formula": "MgF2", "space_group": "P4_2/mnm", "share_of_atoms": 0.333, "formation_energy_eV_per_atom": -3.849, "structure_is_from": "the Materials Project"}, {"formula": "MnF2", "space_group": "P4_2/mnm", "share_of_atoms": 0.333, "formation_energy_eV_per_atom": -2.953, "structure_is_from": "the Materials Project"}], "energy_above_that_mixture_meV_per_atom": 53}, "structure": {"cell": {"a": 5.416, "c": 8.965}, "sites": [["Mg", "2c", "1/3", "2/3", 0.25], ["Cd", "2d", "2/3", "1/3", 0.25], ["Mn", "2b", 0, 0, 0], ["F", "12i", 0.0343, 0.3502, 0.1286]], "relaxed_in": "r²SCAN+U (U = 1.7 eV on Mn)", "before_relaxation": {"source": "a calculated one from the Alexandria database", "space_group": "P-31c", "cell": {"a": 5.487, "c": 9.164}, "sites": [["Mg", "2c", "1/3", "2/3", 0.25], ["Cd", "2d", "2/3", "1/3", 0.25], ["Mn", "2b", 0, 0, 0], ["F", "12i", 0.0346, 0.3494, 0.129]]}}, "notes_on_the_results": {"notes": ["The lowest orders that were compared lie within 1 meV per magnetic atom of each other, so in this method the crystal would order only below about 10 K, if at all, unless other pairs of spins couple more strongly.", "The magnetic order is undecided, since the lowest states are too close to rank with confidence.", "The gap depends on the order: in r²SCAN+U and on the same k-points, another state, with a net moment of 5.0 μB per formula unit, has a gap that is 0.27 eV narrower.", "Occupations of the d shells' natural orbitals, out of 1 for each spin, with U = 1.7 eV on Mn: Mn, majority 1.00 × 3, 0.99 × 2 and minority 0.06 × 2, 0.02 × 3.", "The band gap is direct, at Γ."]}, "run_times": {"relaxation_and_ground_state": ["The learned potential PET-OMat, first guess at the structure, which DFT may not use (18 atoms): 9 s on 4 vCPUs (AMD EPYC).", "r²SCAN+U single point, 5 runs (18 atoms, spin-polarised): from 14 s (48 k-points, light settings) to 22 s (96 k-points, light settings) on 4 vCPUs (Intel Xeon), summing to 90 s.", "r²SCAN+U single point, 7 runs (spin-polarised): from 10 s (36 atoms, 24 k-points, light settings) to 34 s (72 atoms, 24 k-points, light settings) on 16 vCPUs (Intel Xeon), summing to 1.9 min.", "r²SCAN+U relaxation (18 atoms, 48 k-points, spin-polarised, 6 steps): 10 s on 16 vCPUs (Intel Xeon).", "r²SCAN+U single point with band energies, 2 runs (18 atoms, 245 k-points, spin-polarised): 16 s (bands at 72 k-points) and 17 s (bands at 4 k-points) on 16 vCPUs (Intel Xeon).", "Together these used 48 vCPU-minutes."]}}